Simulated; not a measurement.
{"material": "amorphous Si₆₃La₃₇ oxynitride with 22% N", "family": "silicate glasses and oxynitrides", "design": {"base": "Si", "second": "La", "second_percent": 37, "third": null, "third_percent": 0, "fourth": null, "fourth_percent": 0, "nitrogen": 22}, "nominal_atomic_percent": {"La": 14.04, "N": 13.65, "O": 48.4, "Si": 23.91}, "method": "One cell of this glass, which learned potentials quenched from the melt and DFT then relaxed. One cell's values scatter about the glass's. Springs kept the hot anions from pairing. So fast a quench leaves more disorder than a real glass has, and the composition may really crystallise or unmix. VASP then calculated the cells in r²SCAN+rVV10 at one k-point, without spin. A cell counts as relaxed if no force is over 0.15 eV/Å. A learned potential proposes how the ions follow a strain or a field, and directions in which it slides are pinned. That can leave one cell's modulus a fifth too high. The moduli are Voigt's averages, an upper bound. Neighbours are counted within 1.32 times the cation's usual distance to its three nearest anions, and their means are over the cations. The mean bond length averages each kind of bond's median. The formation energy is from the elements' crystals and molecules, whose runs had their own cutoff and k-meshes, with no correction. The electrons' responses are plain r²SCAN's. The spectrum is of independent electrons on a finer mesh, with the empty bands raised by HSE06's shift. Tauc's line is fitted where α is 30,000 to 200,000 per cm, and no gap is given where it ends well below the cells' lowest transitions. The index is at 633 nm, from ε∞ in a finite field, with that spectrum's dispersion.", "check_against_measurements": {"summary": "Against measurements on dense films and bulk glasses of oxides and oxynitrides, this method's mean error, and its root-mean-square error in a change, were: density 1% low and 5% (45 cases); Young's modulus 18% low and 21% (29 cases); index 1% high and 3% (34 cases); dielectric constant κ 3% low and 37% (76 cases); Tauc gap 13% low and 23% (31 cases, and 1 with no value). Over amorphous materials of all sorts, they were 1% high and 2% for 50 bond lengths, and 1% high and 13% for 53 coordination numbers. No formation energy or thermal conductivity was compared.", "properties": {"density": {"bar": "met", "least_change_taken_as_resolved": "12%"}, "Young's modulus": {"bar": "missed, with an error in a change of 21% (23% among films), against a bar of 11% and 64% for predicting no change", "least_change_taken_as_resolved": "26%"}, "refractive index": {"bar": "missed, with an error in a change of 4.1% among films, against a bar of 3.5% and 19% for predicting no change", "least_change_taken_as_resolved": "7%"}, "dielectric constant κ": {"bar": "missed, with an error in a change of 37% (45% among films), against a bar of 15% and 90% for predicting no change", "least_change_taken_as_resolved": "45%"}, "Tauc gap": {"bar": "missed, with an error in a change of 23%, against a bar of 9% and 39% for predicting no change", "least_change_taken_as_resolved": "26%"}, "mean bond length": {"bar": "missed, with an error in a change of 2.7% among films, against a bar of 2% and 22% for predicting no change", "least_change_taken_as_resolved": "4%"}, "mean coordination number": {"bar": "missed, with an error in a change of 13% (15% among films), against a bar of 10% and 69% for predicting no change", "least_change_taken_as_resolved": "17%"}}}, "atoms_in_the_cell": {"La": 15, "N": 13, "O": 49, "Si": 23}, "density_g_per_cm3": 4.433, "youngs_modulus_gpa": 93.881, "mean_coordination": 5.342, "mean_bond_length_angstrom": 2.151, "formation_energy_ev_per_atom": -2.895, "static_dielectric_constant": 13.434, "refractive_index": 1.879, "tauc_gap_ev": 4.585, "bulk_modulus_gpa": 74.219, "shear_modulus_gpa": 36.411, "electronic_dielectric_constant": 3.445, "hse06_gap_between_levels_at_gamma_ev": 4.147, "failures": [], "structure_from_the_learned_potential": {"cubic_cell_side_angstrom": 11.123, "positions_angstrom": {"La": [[6.432, 10.303, 3.554], [2.765, 10.543, 3.563], [8.261, 8.104, 1.267], [10.264, 10.649, 3.194], [1.372, 4.834, 5.001], [1.146, 7.664, 10.762], [9.522, 0.64, 9.572], [4.57, 2.634, 1.953], [6.255, 4.506, 10.029], [1.701, 3.495, 9.445], [4.477, 9.805, 6.841], [4.579, 6.589, 2.193], [7.991, 2.834, 4.299], [10.1, 3.65, 1.064], [0.576, 9.008, 6.699]], "N": [[4.359, 0.519, 9.303], [0.546, 4.35, 2.76], [3.84, 9.188, 10.755], [8.344, 10.438, 1.928], [3.113, 7.626, 6.605], [0.79, 7.001, 8.103], [9.41, 9.657, 5.896], [5.442, 1.808, 7.012], [8.5, 1.181, 7.151], [7.978, 8.748, 9.954], [6.827, 6.321, 2.993], [7.704, 5.087, 5.451], [7.528, 3.646, 7.941]], "O": [[6.637, 9.788, 6.006], [9.44, 5.786, 7.444], [3.157, 4.787, 1.86], [1.069, 9.089, 3.917], [5.587, 2.209, 11.108], [2.012, 0.073, 5.804], [4.706, 0.386, 4.827], [8.104, 0.434, 4.566], [10.043, 7.01, 9.765], [6.786, 1.447, 2.416], [1.209, 0.428, 2.036], [3.282, 6.101, 4.282], [2.409, 4.989, 7.468], [4.323, 10.888, 1.836], [9.675, 3.532, 6.226], [5.486, 8.372, 8.768], [0.166, 1.82, 11.01], [10.945, 1.86, 8.206], [4.139, 8.697, 4.417], [6.926, 1.197, 9.124], [5.764, 8.734, 1.652], [3.15, 6.996, 9.234], [10.398, 9.043, 0.001], [1.47, 6.958, 2.22], [5.861, 4.5, 1.415], [10.391, 0.942, 5.563], [7.813, 7.992, 7.401], [2.624, 2.233, 0.515], [5.594, 2.879, 4.354], [10.889, 4.58, 9.236], [10.35, 9.555, 8.614], [6.119, 10.687, 11.072], [5.008, 6.693, 10.939], [1.179, 5.36, 0.218], [9.464, 1.695, 2.526], [8.068, 5.649, 0.575], [3.249, 2.415, 5.293], [2.569, 9.802, 8.407], [4.239, 3.328, 9.064], [7.804, 7.852, 4.75], [10.208, 8.109, 2.648], [2.704, 1.755, 7.725], [8.443, 1.689, 0.213], [5.535, 6.764, 5.409], [8.321, 4.056, 2.491], [0.31, 6.842, 4.782], [1.887, 11.018, 10.654], [0.883, 2.634, 6.081], [6.959, 6.274, 9.032]], "Si": [[8.183, 0.999, 1.672], [5.781, 0.896, 10.246], [1.47, 1.116, 0.583], [1.591, 5.219, 1.813], [0.427, 7.651, 3.398], [2.417, 6.576, 7.76], [5.0, 9.851, 0.781], [9.624, 8.636, 9.734], [8.952, 0.147, 5.914], [7.005, 6.383, 4.698], [7.956, 8.81, 6.049], [10.451, 2.168, 6.702], [3.975, 7.222, 5.209], [7.112, 7.831, 8.839], [7.296, 5.138, 1.909], [10.581, 6.0, 8.557], [2.134, 1.623, 6.203], [8.453, 4.611, 6.862], [4.244, 1.941, 8.283], [7.134, 2.041, 7.695], [3.118, 10.483, 9.748], [4.849, 1.93, 5.374], [4.442, 7.758, 9.903]]}}, "structure_relaxed_by_dft": {"cubic_cell_side_angstrom": 11.145, "positions_angstrom": {"La": [[6.422, 10.337, 3.592], [2.77, 10.593, 3.598], [8.258, 8.149, 1.258], [10.29, 10.68, 3.2], [1.249, 4.845, 5.058], [1.126, 7.684, 10.819], [9.603, 0.631, 9.638], [4.602, 2.623, 1.935], [6.29, 4.481, 10.043], [1.74, 3.518, 9.465], [4.449, 9.839, 6.884], [4.664, 6.552, 2.296], [7.99, 2.844, 4.316], [10.184, 3.685, 1.09], [0.551, 9.001, 6.672]], "N": [[4.386, 0.492, 9.307], [0.591, 4.384, 2.805], [3.824, 9.222, 10.81], [8.357, 10.451, 1.947], [3.222, 7.613, 6.678], [0.813, 7.013, 8.076], [9.388, 9.655, 5.912], [5.455, 1.802, 7.015], [8.569, 1.241, 7.146], [7.99, 8.732, 9.948], [7.015, 6.374, 2.885], [7.755, 5.146, 5.421], [7.545, 3.666, 7.92]], "O": [[6.62, 9.843, 6.058], [9.467, 5.807, 7.46], [3.208, 4.821, 1.852], [1.054, 9.131, 3.902], [5.624, 2.179, 11.124], [2.018, 0.053, 5.857], [4.712, 0.403, 4.814], [8.101, 0.448, 4.602], [10.095, 7.038, 9.76], [6.808, 1.452, 2.435], [1.215, 0.399, 2.028], [3.114, 6.174, 4.298], [2.444, 4.988, 7.554], [4.325, 10.95, 1.859], [9.694, 3.552, 6.22], [5.466, 8.382, 8.824], [0.171, 1.833, 11.065], [10.945, 1.883, 8.256], [4.094, 8.756, 4.464], [6.956, 1.193, 9.124], [5.731, 8.771, 1.708], [3.137, 7.013, 9.314], [10.413, 9.112, 11.098], [1.493, 6.997, 2.213], [5.933, 4.491, 1.436], [10.422, 0.902, 5.594], [7.739, 7.958, 7.382], [2.641, 2.241, 0.549], [5.594, 2.898, 4.369], [10.953, 4.607, 9.243], [10.346, 9.562, 8.579], [6.122, 10.679, 11.1], [5.021, 6.739, 11.039], [1.173, 5.359, 0.254], [9.487, 1.684, 2.539], [8.178, 5.539, 0.493], [3.23, 2.399, 5.322], [2.561, 9.794, 8.439], [4.283, 3.314, 9.085], [7.734, 7.935, 4.728], [10.243, 8.109, 2.591], [2.711, 1.75, 7.763], [8.458, 1.653, 0.211], [5.478, 6.676, 5.078], [8.394, 4.045, 2.51], [0.267, 6.906, 4.792], [1.883, 11.073, 10.643], [0.847, 2.615, 6.13], [6.914, 6.267, 9.043]], "Si": [[8.202, 0.999, 1.685], [5.812, 0.867, 10.251], [1.487, 1.119, 0.588], [1.636, 5.25, 1.845], [0.434, 7.68, 3.386], [2.458, 6.587, 7.808], [4.977, 9.884, 0.81], [9.635, 8.649, 9.719], [8.966, 0.132, 5.936], [7.062, 6.41, 4.6], [7.92, 8.834, 6.07], [10.4, 2.149, 6.748], [3.931, 7.241, 5.196], [7.088, 7.827, 8.854], [7.398, 5.118, 1.854], [10.635, 6.02, 8.553], [2.11, 1.618, 6.247], [8.47, 4.647, 6.851], [4.266, 1.929, 8.296], [7.16, 2.053, 7.7], [3.122, 10.501, 9.765], [4.841, 1.942, 5.387], [4.434, 7.779, 9.984]]}}, "run_times": ["melt and quench on the learned potential PET-MAD-S 1.6 (with VASP's single points, to correct its pressure), 6 runs (100 to 103 atoms): 7,328 to 10,433 s each on 4 vCPUs (AMD EPYC).", "r²SCAN+rVV10 relaxation in VASP, 6 runs (100 to 103 atoms): 514 to 1,530 s each on 16 vCPUs (AMD EPYC, Intel Xeon).", "r²SCAN response to a field in VASP, 4 runs (100 to 103 atoms): 1,833 to 2,642 s each on 16 vCPUs (AMD EPYC).", "r²SCAN+rVV10 force constants in VASP, 4 runs (100 to 103 atoms): 785 to 924 s each on 16 vCPUs (AMD EPYC).", "r²SCAN+rVV10 elastic constants in VASP, 6 runs (100 to 103 atoms): 992 to 2,170 s each on 16 vCPUs (AMD EPYC, Intel Xeon).", "HSE06 levels in VASP, 4 runs (100 to 103 atoms): 212 to 469 s each on 16 vCPUs (AMD EPYC, Intel Xeon).", "r²SCAN optical spectrum in VASP, 4 runs (100 to 103 atoms): 584 to 1,593 s each on 16 vCPUs (AMD EPYC, Intel Xeon)."]}